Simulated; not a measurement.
{"material": "amorphous Al₀.₉Nd₀.₁O₁.₀₉N₀.₂₇ on SiGe", "family": "amorphous insulators on silicon, germanium and other cubic channels", "design": {"channel": "SiGe", "host": "Al", "guest": "Nd", "share": 0.1, "nitrogen": 0.2}, "what": "one cell of amorphous Al₀.₉Nd₀.₁O₁.₀₉N₀.₂₇", "formula": "Al47Nd5N14O57", "method": "Quenched from the melt with the learned potential PET-MAD, which also gave the vibrations, and relaxed with its cell in r²SCAN (our DFT code). The gap with vibrations is from one snapshot, so its difference from the gap at rest is noisy. A gap is at Γ. It passes over one filled level for every 20 anions, and up to as many empty ones that are spread over fewer than ten atoms. Our DFT code is version 0.2.0, and VASP is version 6.6.1, in our patched build r10. PET-MAD gives forces in two ways, as the gradient of its energy and by a quicker direct prediction, which needn't agree with it. This cell was quenched with the gradient, and the glasses in the method's own check against measurements with the direct forces. The optical permittivity is from r²SCAN in VASP.", "check_against_measurements": {"summary": "This method failed its check, against internal photoemission from one group on 12 channels and photoemission from seven groups on silicon. Between channels, a change in the insulator's conduction edge over the channel's valence edge was 0.68 eV off (root mean square), where 0.5 was allowed and predicting no change gives 0.70. A change of insulator was 0.69 eV off for electrons, against 0.64, and 0.87 for holes, against 0.92. Without silica, both were about twice as far off as predicting no change. Against internal photoemission, the conduction edges of insulators other than silica lay 0.5 eV too low on silicon, on average, and 0.5 eV too high on germanium. Barriers for holes were 0.7 eV too high on average, and Al₂O₃'s and HfO₂'s on silicon 0.9 to 2.3 eV too high. Nine of the alloy channels weren't compared, SiGe among them. The channel's gap, which the barrier for electrons subtracts, is unchecked, as are the density, the permittivity and the bonds.", "properties": {}}, "known_limit": "Where our DFT code holds a lanthanide's 4f shell in the core, it uses pslibrary's PAW files with an added f projector. That projector was set by agreement with VASP, so a repeat in VASP isn't wholly independent.", "caveats": ["The learned potential treated Nd as La. DFT has Nd with its 4f shell in the core, so the edges leave out any 4f levels.", "By our own rule, a cell is partly crystallised if its cations' strongest Bragg peak is over half a perfect crystal's. Glassy ones have 0.15 to 0.4 of it, and some lie between.", "The hybrid's gaps of these glasses can miss those of real films by about 2 eV either way. Silica's is 9.9 eV against a measured 8.9 (Afanas'ev and Stesmans, 2000)."], "quench_ps": 13.8, "partly_crystallised": false, "density_g_cm3": 3.424, "optical_permittivity_zz": 3.111, "gap_ev": {"r2scan": 3.63, "hse06": 4.506, "dielectric_dependent_pbe0": 5.862, "dielectric_dependent_pbe0_with_vibrations": 5.883}, "cations": {"Al": {"anions_around": 4.234, "median_bond_angstrom": 1.816}, "Nd": {"anions_around": 7.6, "median_bond_angstrom": 2.558}}, "largest_force_left_ev_angstrom": 0.047, "structure_from_learned_potential": {"lattice_angstrom": [[11.524, 0.0, 0.0], [0.0, 11.524, 0.0], [0.0, 0.0, 11.524]], "sites_fractional": [["Nd", 0.6604, 0.1328, 0.9774], ["O", 0.7311, 0.2907, 0.6055], ["N", 0.6721, 0.4824, 0.0454], ["O", 0.371, 0.2373, 0.5482], ["O", 0.8823, 0.1308, 0.625], ["O", 0.6258, 0.432, 0.4368], ["O", 0.9318, 0.6894, 0.6837], ["Al", 0.5528, 0.6036, 0.9866], ["N", 0.551, 0.6613, 0.3763], ["Nd", 0.8748, 0.1728, 0.2778], ["O", 0.8125, 0.6309, 0.2802], ["N", 0.3628, 0.8079, 0.4696], ["N", 0.3108, 0.6271, 0.2889], ["N", 0.9274, 0.8554, 0.3692], ["Al", 0.3499, 0.7117, 0.8256], ["O", 0.8281, 0.5302, 0.8356], ["Al", 0.7375, 0.1284, 0.5601], ["Al", 0.9227, 0.8171, 0.7813], ["Nd", 0.3033, 0.1773, 0.7305], ["Al", 0.3179, 0.3742, 0.2446], ["O", 0.1546, 0.6719, 0.0758], ["Al", 0.7506, 0.4139, 0.5257], ["Al", 0.1618, 0.9602, 0.1684], ["Al", 0.2085, 0.3355, 0.0399], ["Al", 0.5325, 0.4012, 0.0836], ["Al", 0.0694, 0.9097, 0.3923], ["Al", 0.9685, 0.5938, 0.8029], ["O", 0.517, 0.6711, 0.1209], ["O", 0.5045, 0.0014, 0.4061], ["Al", 0.4113, 0.8818, 0.6056], ["Al", 0.0617, 0.3546, 0.2082], ["Al", 0.2139, 0.4541, 0.7894], ["O", 0.5865, 0.1404, 0.6134], ["O", 0.1952, 0.6042, 0.5141], ["Al", 0.4625, 0.4686, 0.826], ["Al", 0.7877, 0.8908, 0.4334], ["Al", 0.1302, 0.7707, 0.9724], ["O", 0.7587, 0.7466, 0.4858], ["O", 0.7076, 0.317, 0.2344], ["O", 0.072, 0.4941, 0.7759], ["Al", 0.7312, 0.8813, 0.8947], ["O", 0.4187, 0.8599, 0.2566], ["Al", 0.8372, 0.6515, 0.5692], ["N", 0.0419, 0.6292, 0.2912], ["Al", 0.6088, 0.09, 0.3111], ["O", 0.7506, 0.9636, 0.5619], ["Al", 0.308, 0.5428, 0.4267], ["N", 0.7449, 0.774, 0.7763], ["O", 0.12, 0.1793, 0.6471], ["N", 0.6712, 0.8602, 0.3151], ["Al", 0.6778, 0.8982, 0.6799], ["Al", 0.3838, 0.0149, 0.2795], ["O", 0.9718, 0.951, 0.7121], ["Al", 0.1437, 0.1304, 0.3587], ["Al", 0.5157, 0.8363, 0.3879], ["O", 0.0185, 0.725, 0.8739], ["O", 0.0652, 0.2741, 0.0678], ["O", 0.8708, 0.3998, 0.4337], ["O", 0.2674, 0.8008, 0.9165], ["Al", 0.3048, 0.7815, 0.3248], ["O", 0.2985, 0.0123, 0.1365], ["O", 0.9049, 0.0914, 0.0763], ["Al", 0.0224, 0.0665, 0.614], ["Al", 0.3861, 0.3804, 0.5927], ["O", 0.275, 0.3992, 0.3939], ["O", 0.8838, 0.9034, 0.9137], ["O", 0.1779, 0.8572, 0.2851], ["O", 0.2382, 0.3436, 0.8929], ["Al", 0.9138, 0.5214, 0.3388], ["Al", 0.4144, 0.1483, 0.0831], ["Nd", 0.4377, 0.8697, 0.0371], ["O", 0.948, 0.5864, 0.4883], ["O", 0.5261, 0.2556, 0.0517], ["O", 0.3105, 0.2561, 0.1291], ["O", 0.6589, 0.8968, 0.0294], ["Al", 0.938, 0.9452, 0.0481], ["O", 0.4242, 0.5192, 0.5305], ["O", 0.3309, 0.5588, 0.7992], ["Al", 0.9455, 0.2143, 0.9912], ["O", 0.7139, 0.0609, 0.1931], ["Al", 0.4643, 0.1232, 0.509], ["N", 0.1901, 0.438, 0.1645], ["O", 0.2437, 0.3883, 0.6541], ["Al", 0.7818, 0.407, 0.1355], ["O", 0.379, 0.0276, 0.6163], ["O", 0.4951, 0.0785, 0.1967], ["O", 0.0732, 0.0407, 0.4728], ["Al", 0.5717, 0.5623, 0.5008], ["O", 0.5348, 0.2128, 0.3783], ["Al", 0.8642, 0.0619, 0.7696], ["O", 0.4504, 0.479, 0.9793], ["N", 0.7106, 0.5556, 0.6049], ["Al", 0.2483, 0.7455, 0.5595], ["N", 0.7118, 0.0113, 0.7994], ["O", 0.3182, 0.7821, 0.6907], ["Al", 0.4693, 0.5988, 0.2463], ["O", 0.4513, 0.0641, 0.9583], ["O", 0.1163, 0.8038, 0.5043], ["N", 0.067, 0.2677, 0.3427], ["O", 0.8327, 0.3218, 0.0115], ["N", 0.4728, 0.4313, 0.2326], ["O", 0.9202, 0.4241, 0.2094], ["O", 0.679, 0.2949, 0.8395], ["O", 0.74, 0.1136, 0.406], ["Al", 0.1728, 0.5936, 0.1981], ["Al", 0.925, 0.746, 0.2552], ["Al", 0.7216, 0.9088, 0.1727], ["Al", 0.6105, 0.2727, 0.702], ["O", 0.5997, 0.5463, 0.835], ["Al", 0.7415, 0.4171, 0.9102], ["O", 0.4839, 0.7219, 0.8999], ["N", 0.4736, 0.3518, 0.7228], ["Al", 0.6975, 0.7054, 0.347], ["O", 0.2885, 0.0947, 0.3618], ["O", 0.8646, 0.8449, 0.1427], ["Nd", 0.0805, 0.3504, 0.5339], ["Al", 0.5812, 0.3449, 0.3207], ["Al", 0.7122, 0.6143, 0.7589], ["O", 0.0853, 0.9044, 0.0476], ["O", 0.0682, 0.0418, 0.2546], ["Al", 0.0662, 0.6697, 0.4449], ["O", 0.5534, 0.8429, 0.6173], ["O", 0.9375, 0.159, 0.8557]]}, "structure_after_r2scan": {"lattice_angstrom": [[11.626, 0.238, -0.282], [0.238, 11.318, -0.069], [-0.282, -0.069, 11.428]], "sites_fractional": [["Nd", 0.7002, 0.1469, 0.9716], ["O", 0.7307, 0.2897, 0.6066], ["N", 0.6754, 0.4927, 0.0421], ["O", 0.3616, 0.216, 0.5503], ["O", 0.8924, 0.1337, 0.6209], ["O", 0.6223, 0.4309, 0.4341], ["O", 0.9251, 0.6884, 0.6876], ["Al", 0.553, 0.6109, 0.9821], ["N", 0.5518, 0.6673, 0.3753], ["Nd", 0.8734, 0.1702, 0.2814], ["O", 0.8106, 0.6299, 0.2811], ["N", 0.3551, 0.809, 0.4758], ["N", 0.3118, 0.629, 0.2882], ["N", 0.9206, 0.8748, 0.3584], ["Al", 0.3404, 0.7103, 0.8324], ["O", 0.8291, 0.5323, 0.8358], ["Al", 0.741, 0.1301, 0.5558], ["Al", 0.9166, 0.8156, 0.7866], ["Nd", 0.3187, 0.1766, 0.7502], ["Al", 0.3427, 0.3688, 0.2493], ["O", 0.1454, 0.6497, 0.0734], ["Al", 0.7473, 0.4133, 0.5251], ["Al", 0.1505, 0.9639, 0.1787], ["Al", 0.2117, 0.3318, 0.048], ["Al", 0.5412, 0.4051, 0.0724], ["Al", 0.0635, 0.9066, 0.4023], ["Al", 0.9672, 0.5884, 0.8042], ["O", 0.5114, 0.6816, 0.1153], ["O", 0.499, 0.0084, 0.4034], ["Al", 0.4152, 0.8687, 0.614], ["Al", 0.0725, 0.3484, 0.2259], ["Al", 0.2127, 0.4494, 0.7843], ["O", 0.5914, 0.1404, 0.6017], ["O", 0.2071, 0.6025, 0.5137], ["Al", 0.464, 0.4729, 0.8094], ["Al", 0.785, 0.9064, 0.4256], ["Al", 0.1257, 0.7639, 0.9825], ["O", 0.7686, 0.7546, 0.4776], ["O", 0.7228, 0.3255, 0.2309], ["O", 0.0653, 0.4819, 0.7631], ["Al", 0.7215, 0.8878, 0.8891], ["O", 0.4131, 0.8576, 0.2622], ["Al", 0.8389, 0.6512, 0.5647], ["N", 0.0391, 0.6276, 0.2963], ["Al", 0.6053, 0.0822, 0.3002], ["O", 0.7592, 0.9658, 0.5667], ["Al", 0.3248, 0.551, 0.4301], ["N", 0.7367, 0.7792, 0.7709], ["O", 0.1239, 0.1639, 0.68], ["N", 0.6632, 0.8705, 0.309], ["Al", 0.6759, 0.903, 0.6699], ["Al", 0.378, 0.0175, 0.2672], ["O", 0.9716, 0.9466, 0.7214], ["Al", 0.1444, 0.1335, 0.3742], ["Al", 0.5126, 0.8401, 0.401], ["O", 0.0153, 0.7201, 0.8786], ["O", 0.0737, 0.2678, 0.0766], ["O", 0.8657, 0.3963, 0.4388], ["O", 0.2585, 0.7954, 0.9282], ["Al", 0.3012, 0.7862, 0.3268], ["O", 0.2832, 0.9945, 0.1341], ["O", 0.9007, 0.095, 0.0789], ["Al", 0.0315, 0.0559, 0.6281], ["Al", 0.3726, 0.3681, 0.5701], ["O", 0.3289, 0.3972, 0.4047], ["O", 0.8737, 0.904, 0.9162], ["O", 0.1666, 0.8579, 0.2948], ["O", 0.2359, 0.345, 0.8986], ["Al", 0.9164, 0.5156, 0.3447], ["Al", 0.4342, 0.1588, 0.0644], ["Nd", 0.4288, 0.8794, 0.0378], ["O", 0.9551, 0.579, 0.4948], ["O", 0.548, 0.2535, 0.0427], ["O", 0.3308, 0.256, 0.1266], ["O", 0.6475, 0.9043, 0.0189], ["Al", 0.9284, 0.9404, 0.0546], ["O", 0.4332, 0.5315, 0.5461], ["O", 0.3219, 0.5584, 0.7942], ["Al", 0.952, 0.2166, 0.9975], ["O", 0.7131, 0.0666, 0.1836], ["Al", 0.4588, 0.1018, 0.5266], ["N", 0.1983, 0.4269, 0.1837], ["O", 0.236, 0.3813, 0.6465], ["Al", 0.7899, 0.4168, 0.1349], ["O", 0.3985, 0.0163, 0.6426], ["O", 0.4902, 0.0566, 0.1751], ["O", 0.0835, 0.0376, 0.4854], ["Al", 0.5715, 0.5656, 0.5005], ["O", 0.5376, 0.2183, 0.3368], ["Al", 0.8617, 0.0622, 0.7641], ["O", 0.4584, 0.4833, 0.9643], ["N", 0.7144, 0.5605, 0.5991], ["Al", 0.2464, 0.7476, 0.5632], ["N", 0.7091, 0.0214, 0.7928], ["O", 0.3194, 0.7829, 0.6968], ["Al", 0.4678, 0.6077, 0.2395], ["O", 0.4107, 0.0791, 0.9345], ["O", 0.1054, 0.7979, 0.515], ["N", 0.0695, 0.2775, 0.3704], ["O", 0.8367, 0.3272, 0.0113], ["N", 0.4828, 0.4409, 0.2173], ["O", 0.9289, 0.4211, 0.2135], ["O", 0.6803, 0.3026, 0.8352], ["O", 0.7426, 0.1003, 0.4017], ["Al", 0.1705, 0.5877, 0.206], ["Al", 0.9197, 0.7467, 0.2581], ["Al", 0.7125, 0.9104, 0.1648], ["Al", 0.6083, 0.2721, 0.6968], ["O", 0.6019, 0.5487, 0.8235], ["Al", 0.739, 0.4278, 0.9056], ["O", 0.4791, 0.7288, 0.8942], ["N", 0.4673, 0.3467, 0.7118], ["Al", 0.6945, 0.7115, 0.3434], ["O", 0.284, 0.092, 0.3542], ["O", 0.8526, 0.8374, 0.1369], ["Nd", 0.0499, 0.3309, 0.5735], ["Al", 0.5926, 0.3505, 0.3061], ["Al", 0.7114, 0.619, 0.7528], ["O", 0.0735, 0.8961, 0.0597], ["O", 0.0618, 0.0594, 0.2585], ["Al", 0.0715, 0.657, 0.4519], ["O", 0.56, 0.8446, 0.5834], ["O", 0.9172, 0.162, 0.8625]]}, "run_times": ["r²SCAN and HSE06 on the channel's crystal in our DFT code (8 atoms): 40 s on 16 vCPUs (AMD EPYC).", "melt and quench of the insulator on the channel with PET-MAD, 10 runs (247 atoms): 1,049 to 2,420 s each on 16 vCPUs (AMD EPYC).", "r²SCAN relaxation of the stack in our DFT code, 10 runs (247 atoms): 175 to 553 s each on 16 vCPUs (AMD EPYC, Intel Xeon).", "melt, quench and vibrations of the glass with PET-MAD, on its energy's gradient, 6 runs (123 atoms): 3,493 to 4,657 s each on 4 vCPUs (AMD EPYC).", "r²SCAN relaxation of the glass in our DFT code, 6 runs (123 atoms): 98 to 244 s each on 16 vCPUs (AMD EPYC).", "levels of the glass in our DFT code, once with HSE06 and twice with dielectric-dependent PBE0, 6 runs (123 atoms): 162 to 364 s each on 16 vCPUs (AMD EPYC, Intel Xeon)."]}